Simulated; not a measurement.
{"formula": "BaTi5O11", "space_group": "P2_1/c", "property": "dielectric response", "method": {"name": "r²SCAN perturbation theory, at 0 K", "program": "dft", "known_error": "In our tests against measurements, in r²SCAN, electronic permittivities over 5, in transition metals' compounds, were typically 16% too high (12 crystals), and static ones over 40 were from 6 to 130% too high, the largest worst (8, mostly measured at room temperature)."}, "notes": ["The indices and the reflectance, at normal incidence, hold well below the gap and above the vibrations, and the polarisability is by Clausius and Mossotti's relation. A single permittivity is a mean over directions, and the single index and the reflectance follow from the mean electronic permittivity. The principal indices are listed lowest first, and the birefringence is their spread.", "Tensors have x along a and y in the plane of a and b, and a Born tensor is that of the atom at its site's listed position, with a row for each direction of the field. An element's sites are numbered in the structure's order.", "The listed frequencies are harmonic, at Γ and transverse, with each degenerate set given once. Stability away from Γ wasn't calculated.", "The remaining notes are on the crystal's structure and ground state.", "In a wide-gap oxide of Ti, V, Nb, Ta, Mo or W, the gap in r²SCAN is typically 0 to 15% below the measured edge of absorption, by our tests."], "caution": "Some of these results are doubtful; see the notes after them.", "structure": {"cell": {"a": 7.545, "b": 14.091, "c": 9.939, "beta": 130.28}, "sites": [["Ba", "4e", 0.0344, 0.0823, 0.2346], ["Ti", "4e", 0.0239, 0.661, 0.6559], ["Ti", "4e", 0.2395, 0.1758, 0.6894], ["Ti", "4e", 0.295, 0.6611, 0.0512], ["Ti", "4e", 0.4764, 0.5095, 0.7314], ["Ti", "4e", 0.4906, 0.1743, 0.07], ["O", "4e", 0.0195, 0.6037, 0.84], ["O", "4e", 0.0123, 0.7477, 0.0063], ["O", "4e", 0.2114, 0.5716, 0.6713], ["O", "4e", 0.2346, 0.2394, 0.8709], ["O", "4e", 0.2474, 0.0871, 0.0254], ["O", "4e", 0.2666, 0.7412, 0.8749], ["O", "4e", 0.2809, 0.0833, 0.5835], ["O", "4e", 0.2991, 0.5909, 0.2281], ["O", "4e", 0.4799, 0.2412, 0.2428], ["O", "4e", 0.4988, 0.0979, 0.9119], ["O", "4e", 0.5063, 0.5745, 0.1065]], "relaxed_in": "r²SCAN", "starting_structure": "a measured one from the Crystallography Open Database"}, "values": {"static_permittivity": 49.3, "electronic_permittivity": 5.41, "ionic_permittivity": 43.9, "refractive_index": 2.33, "principal_refractive_indices": [2.291, 2.327, 2.362], "birefringence": 0.071, "reflectance_below_the_gap": 0.159, "electronic_polarisability_Å3_per_formula_unit": 28.6, "static_permittivity_tensor": [[42.9, 0, 5.4], [0, 47.2, 0], [5.4, 0, 57.8]], "electronic_permittivity_tensor": [[5.35, 0, 0.15], [0, 5.42, 0], [0.15, 0, 5.48]], "born_charges_e": [{"site": "Ba", "mean": 2.99, "tensor": [[3.04, -0.03, 0.07], [-0.06, 3.06, 0.11], [0.04, -0.04, 2.86]]}, {"site": "Ti1", "mean": 5.75, "tensor": [[6.14, -0.51, 0.69], [0.06, 5.06, 0.12], [-0.08, -0.22, 6.05]]}, {"site": "Ti2", "mean": 5.23, "tensor": [[5.91, 0.24, 0.03], [0.1, 5.13, -0.24], [0.89, -0.81, 4.66]]}, {"site": "Ti3", "mean": 5.23, "tensor": [[3.99, 0.29, 0.43], [-0.75, 4.8, -0.86], [0.76, -0.76, 6.91]]}, {"site": "Ti4", "mean": 6.05, "tensor": [[5.61, 0.36, 1.0], [0.52, 7.87, -0.27], [-0.05, 0, 4.67]]}, {"site": "Ti5", "mean": 5.57, "tensor": [[5.63, 0.53, -1.01], [0.68, 4.75, 0.67], [-0.28, 0.38, 6.32]]}, {"site": "O1", "mean": -2.84, "tensor": [[-3.09, 0.1, -0.22], [0.24, -1.68, -0.1], [-0.24, -0.21, -3.74]]}, {"site": "O2", "mean": -2.89, "tensor": [[-2.36, 0.67, -0.18], [0.82, -2.96, -1.63], [-0.27, -1.63, -3.34]]}, {"site": "O3", "mean": -3.04, "tensor": [[-4.66, 2.49, -0.65], [2.08, -3.08, 0.45], [-0.44, 0.4, -1.37]]}, {"site": "O4", "mean": -2.58, "tensor": [[-2.78, 0.04, 0.02], [0.06, -1.87, 0.33], [-0.09, 0.21, -3.09]]}, {"site": "O5", "mean": -2.89, "tensor": [[-2.75, 0.06, -1.2], [-0.06, -2.89, 1.08], [-0.98, 1.18, -3.02]]}, {"site": "O6", "mean": -3.01, "tensor": [[-2.85, -1.63, -0.11], [-1.64, -2.96, -0.25], [-0.14, -0.33, -3.24]]}, {"site": "O7", "mean": -2.58, "tensor": [[-2.04, 1.5, -0.09], [1.67, -3.33, 0.35], [-0.25, 0.51, -2.39]]}, {"site": "O8", "mean": -2.72, "tensor": [[-2.22, 0.26, 0.33], [0.36, -2.85, -0.07], [0.27, -0.19, -3.1]]}, {"site": "O9", "mean": -2.86, "tensor": [[-2.84, 1.58, 0.03], [1.79, -2.76, 0.5], [0.31, 0.19, -2.97]]}, {"site": "O10", "mean": -2.86, "tensor": [[-2.59, 1.46, 1.09], [1.33, -2.85, -0.68], [0.71, -0.6, -3.13]]}, {"site": "O11", "mean": -2.56, "tensor": [[-2.13, 0.41, -0.24], [0.52, -3.45, 1.54], [-0.14, 1.34, -2.1]]}], "infrared_active_frequencies_cm-1": [69, 75, 78, 90, 95, 106, 108, 110, 128, 131, 135, 136, 153, 156, 165, 169, 184, 187, 199, 199, 204, 212, 223, 223, 233, 242, 247, 252, 253, 263, 264, 265, 279, 280, 290, 290, 294, 296, 301, 303, 312, 318, 324, 332, 336, 346, 350, 355, 358, 358, 370, 376, 378, 384, 390, 397, 410, 411, 414, 422, 424, 428, 432, 440, 454, 472, 474, 475, 478, 484, 486, 498, 503, 505, 511, 516, 521, 527, 537, 542, 550, 562, 570, 591, 596, 620, 630, 650, 657, 684, 700, 711, 731, 734, 748, 761, 779, 821, 840], "permittivity_that_each_adds": [0.03, 0.01, 0.14, 0.42, 0.23, 3.46, 1.86, 1.31, 0.18, 1.94, 1.29, 0.71, 0.06, 0.03, 4.33, 3.82, 1.01, 0.38, 0.03, 2.28, 0.47, 3.46, 2.92, 1.09, 0.1, 2.03, 0.62, 0.05, 0.28, 0.01, 0.04, 0.0, 0.33, 0.47, 0.38, 0.69, 0.48, 0.12, 0.51, 0.09, 0.11, 0.01, 0.13, 1.13, 0.03, 0.04, 0.83, 0.01, 0.34, 0.17, 0.0, 0.24, 0.05, 0.0, 0.44, 0.03, 0.0, 0.13, 0.12, 0.03, 0.01, 0.13, 0.49, 0.01, 0.0, 0.0, 0.22, 0.32, 0.06, 0.14, 0.02, 0.0, 0.05, 0.15, 0.01, 0.0, 0.0, 0.05, 0.18, 0.03, 0.06, 0.04, 0.0, 0.06, 0.0, 0.03, 0.02, 0.05, 0.03, 0.0, 0.05, 0.02, 0.02, 0.06, 0.01, 0.03, 0.0, 0.01, 0.02], "other_optical_frequencies_cm-1": [56, 69, 72, 82, 84, 90, 91, 94, 99, 102, 119, 120, 127, 130, 135, 147, 154, 170, 181, 183, 188, 191, 200, 208, 210, 217, 221, 234, 240, 243, 250, 251, 255, 260, 261, 276, 282, 288, 289, 291, 296, 299, 304, 305, 317, 319, 325, 333, 340, 346, 353, 355, 366, 367, 375, 381, 385, 389, 391, 400, 407, 414, 418, 419, 427, 433, 434, 458, 459, 478, 486, 488, 493, 499, 503, 513, 515, 519, 522, 526, 534, 538, 539, 546, 547, 556, 567, 587, 591, 632, 644, 669, 672, 705, 722, 729, 731, 742, 751, 793, 828, 839], "highest_polar_longitudinal_frequency_cm-1": 866}, "measured": ["Measured: static permittivity 42 (ceramic, microwave frequency, sintered at 1120 C).", "Measured: static permittivity 42 (monoclinic, ceramic, microwave frequency).", "Measured: static permittivity 41 (ceramic, microwave frequency, hot pressed at 1050 C)."], "ground_state": {"method": "r²SCAN", "program": "dft", "energy_above_hull_meV_per_atom": 1, "magnetic_order": "none"}, "notes_on_the_results": {"notes": ["The k-mesh may be coarse for the vibrations. It wasn't refined further, since a small error in their forces would change the static permittivity by under 4%.", "Of the 43.9 that the ions add to the mean permittivity, 4.33 comes from the vibration at 165 cm⁻¹ (kinetic energy 52% O and 45% Ti) and 3.82 from that at 169 cm⁻¹ (55% Ti and 44% O). The lowest vibration that adds 0.1 or more is at 78 cm⁻¹ (79% Ba and 15% Ti), and adds 0.14. The polar vibrations' mean frequency, weighted by what each adds and taken over inverse squares, is 166 cm⁻¹.", "The lowest optical vibration's kinetic energy is 53% Ba, 35% Ti and 13% O, and the highest one's 86% O and 14% Ti.", "The structure's symmetry forbids piezoelectricity."]}, "run_times": {"this_property": ["r²SCAN DFPT Γ-point phonons, permittivity and Born charges with their ground state (68 atoms, 12 k-points, further k-points of its own for the field's response): 8.8 min on 16 vCPUs (AMD EPYC)."]}}